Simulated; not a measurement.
{"formula": "LiLa2ThS5", "space_group": "Cmc2_1", "property": "Bader charges", "method": {"name": "r²SCAN, with Bader's analysis of the density", "program": "our DFT code", "known_error": "In our tests on over 100 crystals, our DFT code's and VASP's mean charges of an element differed by 0.01 e in the median, and by about 0.3 e at most, in perchlorates, where our DFT code's match a calculation with all the electrons."}, "notes": ["Sites are numbered by element in the order of the structure's list, and are given only where an element's atoms differ by 0.05 e or more.", "A Bader charge is not an oxidation state: in a salt it's usually smaller, and in an alloy it also counts how the atoms share the space.", "Our own script averages the atoms' charges, and gives any maximum of the density on a bond between two like atoms of a non-metal or metalloid to those atoms.", "Electrons between the atoms, as in an electride, count as an atom's unless the density has a maximum there.", "The values leave out spin–orbit coupling."], "values": {"mean_charges_e": {"Li": 0.88, "La": 1.86, "Th": 2.17, "S": -1.35}, "charges_of_unlike_sites_e": {"S1": -1.33, "S2": -1.39, "S3": -1.36, "S4": -1.34, "S5": -1.35}, "mean_basin_volumes_Å3": {"Li": 3.4, "La": 21.4, "Th": 21.4, "S": 28.2}}, "structure": {"cell": {"a": 4.052, "b": 16.874, "c": 12.211}, "sites": [["Li", "4a", 0, 0.0076, 0], ["La", "4a", 0, 0.3762, 0.1769], ["La", "4a", 0, 0.3883, 0.7885], ["Th", "4a", 0, 0.3054, 0.4744], ["S", "4a", 0, 0.0008, 0.6943], ["S", "4a", 0, 0.1398, 0.476], ["S", "4a", 0, 0.191, 0.1344], ["S", "4a", 0, 0.2073, 0.8132], ["S", "4a", 0, 0.4585, 0.415]], "relaxed_in": "r²SCAN", "starting_structure": "a calculated one from the Alexandria database"}, "ground_state": {"method": "r²SCAN", "program": "our DFT code", "energy_above_hull_meV_per_atom": 60, "magnetic_order": "none"}, "run_times": {"this_property": ["Our DFT code, r²SCAN single point with Bader charges (18 atoms, 192 k-points): 65 s on 16 vCPUs (Intel Xeon)."]}}